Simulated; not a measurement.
{"formula": "NdPO4", "space_group": "P2_1/c", "property": "the electronic and static permittivities, Born charges and optical vibrations at Γ", "method": {"name": "the dielectric response, starting from the crystal as relaxed in BLYP", "program": "our DFT code", "run_in": "BLYP", "as_run": ["Our DFT code calculated the response to a field and the vibrations at Γ by perturbation theory in BLYP, for the relaxed crystal."], "by_quantity": ["birefringence: BLYP, of the electrons alone, at long wavelengths; in size", "refractive index: BLYP, of the electrons alone, at long wavelengths"], "in_general": "Perturbation theory gives the electronic permittivity and, except in most magnets, the Born charges. Where it can't take the ground state's functional, another stands in. Harmonic vibrations give the ions' part. Against measurements, r²SCAN's electronic permittivity was typically 5% off (HSE06's 2%), at worst 31% high or 66% low, and the top frequency 3%. Across 120 crystals, r²SCAN's static permittivity was typically 4% off below 20, and 21% above. Our DFT code gives the electrons' response and force constants. A repeat uses VASP. Our own scripts take slopes where runs give only forces or Berry phases, impose symmetry and sum rules, find the modes, and apply Gonze and Lee's formulas.", "caveats": ["Our PAW files hold the 4f electrons of Nd in the core, as those of a trivalent ion, so its 4f moments and levels are left out unless a method treats that shell by name."]}, "notes": ["Our DFT code calculated the response to a field and the vibrations at Γ by perturbation theory in BLYP, for the relaxed crystal."], "values": {"electronic_permittivity": 3.41, "static_permittivity": 12.4, "refractive_index": 1.846, "birefringence": 0.083, "lowest_optical_vibration_at_Γ_in_cm⁻¹": 82, "highest_vibration_at_Γ_without_the_longitudinal_shift_in_cm⁻¹": 1030, "highest_vibration_at_Γ_with_the_longitudinal_shift_in_cm⁻¹": 1106}, "structure": {"cell": {"a": 6.536, "b": 7.115, "c": 8.283, "beta": 125.71}, "sites": [["Nd", "4e", 0.1906, 0.1557, 0.2855], ["P", "4e", 0.3072, 0.6592, 0.1978], ["O", "4e", 0.1189, 0.6708, 0.6186], ["O", "4e", 0.1858, 0.5045, 0.2493], ["O", "4e", 0.3397, 0.5986, 0.0332], ["O", "4e", 0.4197, 0.2087, 0.1254]], "relaxed_in": "BLYP", "starting_structure": "a measured one from the Crystallography Open Database"}, "notes_on_the_results": {"notes": ["Electronic permittivity ε∞, with the ions held: 3.31 along b, and from 3.30 to 3.61 in the plane of a and c, with a mean of 3.41. Well below the gap and above the vibrations, the mean gives a refractive index of 1.846, and the birefringence is 0.083.", "Born charges in e, as means over directions: Nd +4.09, P +3.57 (principal values +3.20, +3.36 and +4.17), O1 −1.94 (principal values −2.60, −1.71 and −1.50), O2 −1.92 (principal values −2.84, −1.89 and −1.04), O3 −1.93 (principal values −2.77, −1.83 and −1.19), O4 −1.88 (principal values −2.69, −1.91 and −1.03).", "Static permittivity, with the ions free and the cell held: 11.2 along b, and from 11.5 to 14.4 in the plane of a and c, with a mean of 12.4. Of the 8.98 that the ions add to the mean, 1.44 comes from the vibration at 188 cm⁻¹ (kinetic energy 60% O and 35% Nd), 1.44 from that at 154 cm⁻¹ (56% O, 33% Nd and 11% P) and 1.19 from that at 165 cm⁻¹ (70% O and 21% Nd). The lowest vibration that adds 0.1 or more is at 89 cm⁻¹ (85% Nd and 11% O), and adds 0.15. The polar vibrations' mean frequency, weighted by what each adds and taken over inverse squares, is 163 cm⁻¹.", "Optical vibrations at Γ, without the longitudinal shift, run from 82 to 1030 cm⁻¹, and number 69. The lowest one's kinetic energy is 87% Nd, and the highest one's 58% O and 42% P. With the field that a long polar wave brings, the highest frequency in any direction is 1106 cm⁻¹."]}, "run_times": {"this_calculation": ["Our DFT code, BLYP DFPT Γ-point phonons, permittivity and Born charges with their ground state (24 atoms, 36 k-points): 2.5 min on 16 vCPUs (AMD EPYC)."]}}